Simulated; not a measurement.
{"formula": "In3AsTeSe2", "space_group": "Cm", "property": "relaxed structure and formation energy", "method": {"name": "r²SCAN+rVV10", "program": "dft", "known_error": "On compounds with a large volume per atom in our tests, it missed measured formation enthalpies by 0.06 eV per atom and volumes by 1.7% on average. Its competing phases and elements may have used any of our builds. Put on one zero, their energies agreed within 0.13 meV per atom in nine of ten, but about one magnetic run in fifty ended in another state."}, "notes": ["A learned potential took the relaxation's first steps, and DFT finished it. No distortion of lower symmetry was looked for, except any that an order of spins or orbitals brings, so the crystal may be unstable against one.", "The values with spin–orbit coupling rest on a further run, with no atom moved. All the others leave it out.", "The hull is built from a list of measured and predicted phases of these elements, in the same method. Most of those were relaxed by a learned potential and then loosely by DFT, which in a few left the potential's cell as it was.", "A label such as In1 counts that element's sites, in the structure's order.", "Our list of phases has no other structure of this formula, so none was compared.", "Without spin–orbit coupling, a narrow gap in r²SCAN+rVV10 of a compound of Sb, Te, Hg or Tl can be too wide as well as too narrow."], "structure": {"cell": {"a": 13.888, "b": 4.24, "c": 7.481, "beta": 99.71}, "sites": [["In", "2a", 0, 0, 0], ["In", "2a", 0.2327, 0, 0.7731], ["In", "2a", 0.4925, 0, 0.5147], ["As", "2a", 0.4253, 0, 0.8196], ["Te", "2a", 0.9032, 0, 0.3054], ["Se", "2a", 0.1843, 0, 0.0843], ["Se", "2a", 0.683, 0, 0.5559]], "relaxed_in": "r²SCAN+rVV10", "before_relaxation": {"source": "a calculated one, made by putting other elements into a structure from the Materials Project or the Crystallography Open Database and relaxing it with the learned potential PET-OMat", "space_group": "Cm", "cell": {"a": 14.124, "b": 4.34, "c": 7.678, "beta": 99.28}, "sites": [["In", "2a", 0, 0, 0], ["In", "2a", 0.2337, 0, 0.7759], ["In", "2a", 0.4955, 0, 0.5196], ["As", "2a", 0.4264, 0, 0.822], ["Te", "2a", 0.9092, 0, 0.3123], ["Se", "2a", 0.1834, 0, 0.0813], ["Se", "2a", 0.6853, 0, 0.5638]]}}, "values": {"formation_energy_eV_per_atom": -0.502, "energy_above_hull_meV_per_atom": 22, "cohesive_energy_eV_per_atom": 3.2, "band_gap_eV": 0.71, "gap_is_direct": false, "least_direct_gap_eV": 0.72, "density_g_per_cm3": 5.39, "volume_Å3_per_atom": 31.02, "magnetic_order": "none", "formation_energy_with_spin_orbit_eV_per_atom": -0.501, "band_gap_with_spin_orbit_eV": 0.68, "least_direct_gap_with_spin_orbit_eV": 0.68, "dimensions_of_bonding": 3, "is_polar": true, "nearest_neighbours_Å": {"In–Se": 2.53, "In–As": 2.61, "In–Te": 2.8}, "neighbours": {"In1": "1 Se at 2.53 Å, 2 As at 2.63 Å and 1 Te at 2.84 Å [InSeAs₂Te tetrahedron, angles 102 to 115°]", "In2": "3 Se (1 at 2.53 and 2 at 2.69 Å) and 1 As at 2.64 Å [InSe₃As tetrahedron, angles 103 to 118°]", "In3": "1 As at 2.61 Å, 1 Se at 2.61 Å and 2 Te at 2.80 Å [InAsSeTe₂ tetrahedron, angles 99 to 114°]", "As": "4 In (1 at 2.61, 2 at 2.63 and 1 at 2.64 Å)", "Te": "3 In (2 at 2.80 and 1 at 2.84 Å)", "Se1": "2 In at 2.53 Å (101° apart)", "Se2": "3 In (1 at 2.61 and 2 at 2.69 Å)"}, "shortest_distances_of_other_pairs_Å": {"In–In": 3.9}, "lowest_mixture_of_other_formulas": [{"formula": "In2Se3", "space_group": "I4_1/amd", "share_of_atoms": 0.476, "formation_energy_eV_per_atom": -0.674, "structure_is_by_analogy": true}, {"formula": "InAs", "space_group": "F-43m", "share_of_atoms": 0.286, "formation_energy_eV_per_atom": -0.36, "structure_is_from": "the Materials Project"}, {"formula": "In2Te3", "space_group": "Cc", "share_of_atoms": 0.238, "formation_energy_eV_per_atom": -0.42, "structure_is_from": "our own calculations"}], "energy_above_that_mixture_meV_per_atom": 22}, "notes_on_the_results": {"notes": ["Through its 2 As, 1 Te and 1 Se, In1 shares corners with 9 In (In–Se/As/Te–In 101 to 112°). Through its 1 As and 3 Se, In2 shares corners with 8 In (In–Se/As–In 101 to 113°). Through its 1 As, 2 Te and 1 Se, In3 shares corners with 9 In (In–Se/As/Te–In 99 to 113°).", "The formation energy is relative to fcc In, grey As, trigonal Te and trigonal Se.", "No moments survive from a start with parallel spins.", "The band gap is indirect, from a point near k = (0.67, 0, −0.25) to Γ. The least direct gap lies at Γ. Here k is in the reciprocal axes of the conventional cell."]}, "run_times": {"relaxation_and_ground_state": ["The learned potential PET-MAD, first guess at the structure, which DFT may not use (7 atoms): 13 s on 4 vCPUs (AMD EPYC).", "r²SCAN+rVV10 single point, 3 runs (7 atoms): from 12 s (60 k-points) to 22 s (200 k-points) on 4 vCPUs (AMD EPYC), summing to 52 s.", "r²SCAN+rVV10 relaxation (7 atoms, 96 k-points, 6 steps): 13 s on 16 vCPUs (AMD EPYC).", "r²SCAN+rVV10 single point with band energies (7 atoms, 120 k-points, bands at 197 k-points): 19 s on 16 vCPUs (AMD EPYC).", "r²SCAN+rVV10 single point with band energies (7 atoms, 120 k-points, bands at 17 k-points): 21 s on 4 vCPUs (AMD EPYC).", "r²SCAN+rVV10+SOC single point with band energies (7 atoms, 60 k-points, bands at 9 k-points): 13 s on 16 vCPUs (AMD EPYC).", "Together these used 18 vCPU-minutes."]}}